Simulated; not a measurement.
{"formula": "Sr3Nb5O15", "space_group": "P4/mbm", "property": "relaxed structure and formation energy", "method": {"name": "r²SCAN", "program": "dft", "known_error": "On oxides and halides in our tests, it missed measured formation enthalpies by 0.07 eV per atom and volumes by 1% on average. Its competing phases and elements may have used any of our builds. Put on one zero, their energies agreed within 0.13 meV per atom in nine of ten, but about one magnetic run in fifty ended in another state."}, "notes": ["A learned potential took the relaxation's first steps, and DFT finished it. No distortion of lower symmetry was looked for, except any that an order of spins or orbitals brings, so the crystal may be unstable against one.", "The hull is built from a list of measured and predicted phases of these elements, in the same method. Most of those were relaxed by a learned potential and then loosely by DFT, which in a few left the potential's cell as it was.", "In our tests the cohesive energies of 22 transition metals missed by 0.4 eV per atom on average, and a compound carries its elements' errors in proportion.", "The states at the Fermi level are averaged over about 0.1 eV.", "A label such as Sr1 counts that element's sites, in the structure's order.", "The formation energy is relative to fcc Sr (ferromagnetic in r²SCAN, unlike the real metal; the moments lower that metal by about 8 meV per Sr atom), bcc Nb and O₂ molecules."], "values": {"formation_energy_eV_per_atom": -3.099, "energy_above_hull_meV_per_atom": 31, "cohesive_energy_eV_per_atom": 6.58, "band_gap_eV": 0.0, "states_at_fermi_level_per_eV_per_atom": 0.11, "unenhanced_sommerfeld_coefficient_mJ_per_K2_per_mol_of_atoms": 0.26, "density_g_per_cm3": 5.24, "volume_Å3_per_atom": 13.33, "magnetic_order": "none", "dimensions_of_bonding": 3, "is_polar": false, "nearest_neighbours_Å": {"Nb–O": 1.96, "Sr–O": 2.69}, "neighbours": {"Sr1": "12 O (8 at 2.71 and 4 at 2.77 Å) [SrO₁₂ cuboctahedron]", "Sr2": "9 O at 2.69 to 3.19 Å [6 more O at 3.43 to 3.48 Å]", "Nb1 and Nb2": "6 O at 1.96 to 2.02 Å [NbO₆ octahedron, angles 83 to 104°]", "O1 and O5": "2 Nb at 1.96 to 2.02 Å (173 to 180° apart) and 2 Sr at 2.71 to 2.88 Å", "O2 and O4": "2 Nb at 1.98 to 2.01 Å (132 to 142° apart) and 2 Sr at 2.69 to 2.76 Å", "O3": "2 Nb at 1.97 Å (177° apart) and 2 Sr at 2.77 and 3.19 Å"}, "shortest_distances_of_other_pairs_Å": {"Sr–Nb": 3.43, "Nb–Nb": 3.67, "Sr–Sr": 3.95}, "lowest_mixture_of_other_formulas": [{"formula": "SrNb2O6", "space_group": "P2_1/c", "share_of_atoms": 0.685, "formation_energy_eV_per_atom": -3.131, "structure_is_from": "the Materials Project"}, {"formula": "Sr2Nb2O7", "space_group": "Cmc2_1", "share_of_atoms": 0.239, "formation_energy_eV_per_atom": -3.201, "structure_is_from": "the Materials Project"}, {"formula": "SrNb2O4", "space_group": "Pbcm", "share_of_atoms": 0.076, "formation_energy_eV_per_atom": -2.891, "structure_is_from": "the Materials Project"}], "energy_above_that_mixture_meV_per_atom": 31}, "structure": {"cell": {"a": 12.461, "c": 3.948}, "sites": [["Sr", "2a", 0, 0, 0], ["Sr", "4g", 0.1636, 0.6636, 0], ["Nb", "2c", 0, 0.5, 0.5], ["Nb", "8j", 0.0817, 0.21, 0.5], ["O", "2d", 0, 0.5, 0], ["O", "4h", 0.2676, 0.7676, 0.5], ["O", "8i", 0.0836, 0.2059, 0], ["O", "8j", 0.0085, 0.6591, 0.5], ["O", "8j", 0.0622, 0.8643, 0.5]], "relaxed_in": "r²SCAN", "before_relaxation": {"source": "a calculated one from the Materials Project", "space_group": "P4bm", "cell": {"a": 12.684, "c": 4.001}, "sites": [["Sr", "2a", 0, 0, 0], ["Sr", "4c", 0.1621, 0.6621, 0.0136], ["Nb", "2b", 0.5, 0, 0.5056], ["Nb", "8d", 0.0789, 0.2107, 0.5028], ["O", "2b", 0.5, 0, 0.0032], ["O", "4c", 0.2731, 0.7731, 0.5028], ["O", "8d", 0.011, 0.6589, 0.5017], ["O", "8d", 0.0642, 0.8646, 0.5014], ["O", "8d", 0.0791, 0.2063, 0.0022]]}}, "notes_on_the_results": {"notes": ["The crystal's relaxation began in space group P4bm with 46 atoms in the primitive cell, and ended within 0.03 Å of the higher symmetry of space group P4/mbm.", "Through its 12 O, Sr1 shares faces with 2 Sr and 8 Nb, and corners with 4 Sr. Through its 9 O, Sr2 shares faces with 2 Sr and 2 Nb, edges with 4 Nb, and corners with 3 Sr and 4 Nb. Through its 6 O, Nb1 shares faces with 4 Sr, and corners with 6 Nb (Nb–O–Nb 142 to 180°). Through its 6 O, Nb2 shares faces with 2 Sr, edges with 2 Sr, and corners with 2 Sr and 6 Nb (Nb–O–Nb 132 to 177°).", "No other structure of this formula was found to lie lower.", "No lower state came from starting with parallel or opposed spins.", "Its Fermi level lies about 0.5 eV above a gap of about 2.4 eV, with 2 electrons between them for every 46 atoms. A functional without exact exchange, or a high symmetry, can spread out a carrier that the real crystal traps."]}, "run_times": {"relaxation_and_ground_state": ["The learned potential PET-MAD, first guess at the structure, which DFT may not use (46 atoms): 11 s on 4 vCPUs (Intel Xeon).", "r²SCAN single point, 2 runs (46 atoms): 25 s (32 k-points, light settings) and 97 s (16 k-points, spin-polarised) on 4 vCPUs (Intel Xeon 6975P-C).", "r²SCAN single point, 9 runs: from 13 s (46 atoms, 32 k-points, spin-polarised, light settings) to 34 s (92 atoms, 16 k-points, spin-polarised, light settings) on 16 vCPUs (AMD EPYC), summing to 3.1 min.", "r²SCAN single point (92 atoms, 16 k-points, spin-polarised, light settings): 4 s on one H100 GPU.", "r²SCAN relaxation (46 atoms, 90 k-points, 7 steps): 3.2 min on 4 vCPUs (Intel Xeon 6975P-C).", "r²SCAN single point with band energies (46 atoms, 80 k-points, bands at 65 k-points): 4 s on one H100 GPU.", "Together these used 71 vCPU-minutes and 8 s of an H100."]}}